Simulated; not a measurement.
{"formula": "KZnScCl6", "space_group": "P-31c", "property": "relaxed structure and formation energy", "method": {"name": "r²SCAN+rVV10", "program": "dft"}, "notes": ["A learned potential took the relaxation's first steps, and DFT finished it. No distortion of lower symmetry was looked for, except any that an order of spins or orbitals brings, so the crystal may be unstable against one.", "The hull is built from a list of measured and predicted phases of these elements, in the same method. Most of those were relaxed by a learned potential and then loosely by DFT, which in a few left the potential's cell as it was.", "In our tests the cohesive energies of 22 transition metals missed by 0.4 eV per atom on average, and a compound carries its elements' errors in proportion.", "The formation energy is relative to bcc K, hcp Zn, hcp Sc (ferromagnetic in r²SCAN+rVV10, unlike the real metal; the moments lower that metal by about 40 meV per Sc atom) and Cl₂ molecules.", "Our list of phases has no other structure of this formula, so none was compared.", "The gap of a halide in r²SCAN+rVV10 is typically 25 to 35% too narrow, by our tests."], "structure": {"cell": {"a": 6.413, "c": 13.47}, "sites": [["K", "2b", 0, 0, 0], ["Zn", "2c", "1/3", "2/3", 0.25], ["Sc", "2d", "2/3", "1/3", 0.25], ["Cl", "12i", 0.0037, 0.3728, 0.1448]], "relaxed_in": "r²SCAN+rVV10", "before_relaxation": {"source": "a calculated one from the Alexandria database", "space_group": "P-31c", "cell": {"a": 6.52, "c": 13.974}, "sites": [["K", "2b", 0, 0, 0], ["Zn", "2c", "1/3", "2/3", 0.25], ["Sc", "2d", "2/3", "1/3", 0.25], ["Cl", "12i", 0.0017, 0.3754, 0.1476]]}}, "values": {"formation_energy_eV_per_atom": -2.106, "energy_above_hull_meV_per_atom": 15, "cohesive_energy_eV_per_atom": 3.74, "band_gap_eV": 4.19, "gap_is_direct": true, "least_direct_gap_eV": 4.19, "density_g_per_cm3": 2.51, "volume_Å3_per_atom": 26.66, "magnetic_order": "none", "dimensions_of_bonding": 3, "is_polar": false, "nearest_neighbours_Å": {"Zn–Cl": 2.46, "Sc–Cl": 2.49, "K–Cl": 3.08}, "neighbours": {"K": "6 Cl at 3.08 Å [KCl₆ octahedron, angles 84 to 96°]", "Zn": "6 Cl at 2.46 Å [ZnCl₆ octahedron, angles 84 to 97°]", "Sc": "6 Cl at 2.49 Å [ScCl₆ octahedron, angles 82 to 97°]", "Cl": "1 Zn at 2.46 Å, 1 Sc at 2.49 Å (Zn–Cl–Sc 97°) and 1 K at 3.08 Å"}, "shortest_distances_of_other_pairs_Å": {"Zn–Sc": 3.7}, "lowest_mixture_of_other_formulas": [{"formula": "K3ScCl6", "space_group": "P2_1/c", "share_of_atoms": 0.37, "formation_energy_eV_per_atom": -2.438, "structure_is_from": "the Materials Project"}, {"formula": "ZnCl2", "space_group": "P4_2/nmc", "share_of_atoms": 0.333, "formation_energy_eV_per_atom": -1.424, "structure_is_from": "the Materials Project"}, {"formula": "ScCl3", "space_group": "R-3", "share_of_atoms": 0.296, "formation_energy_eV_per_atom": -2.51, "structure_is_from": "the Materials Project"}], "energy_above_that_mixture_meV_per_atom": 15}, "notes_on_the_results": {"notes": ["Through its 6 Cl, Zn shares edges with 3 Sc. Through its 6 Cl, Sc shares edges with 3 Zn. That count leaves out K.", "No moments survive from a start with parallel spins.", "The band gap is direct, at Γ."], "on_the_method": {"known_error": "On compounds with a large volume per atom in our tests, it missed measured formation enthalpies by 0.06 eV per atom and volumes by 1.7% on average. Its competing phases and elements may have used any of our builds. Put on one zero, their energies agreed within 0.13 meV per atom in nine of ten, but about one magnetic run in fifty ended in another state."}}, "run_times": {"relaxation_and_ground_state": ["The learned potential PET-MAD, first guess at the structure, which DFT may not use (18 atoms): 13 s on 4 vCPUs (AMD EPYC).", "r²SCAN+rVV10 single point (18 atoms, 32 k-points, spin-polarised): 22 s on 4 vCPUs (Intel Xeon).", "r²SCAN+rVV10 single point (18 atoms, 108 k-points): 7 s on 16 vCPUs (Intel Xeon).", "r²SCAN+rVV10 relaxation (18 atoms, 32 k-points, 7 steps): 11 s on 16 vCPUs (Intel Xeon).", "r²SCAN+rVV10 single point with band energies, 2 runs (18 atoms, 32 k-points): 7 s (bands at 15 k-points) and 8 s (bands at 38 k-points) on 16 vCPUs (Intel Xeon).", "Together these used 11 vCPU-minutes."]}}